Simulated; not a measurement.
{"formula": "Sr4Ru3O10", "space_group": "Cmce", "property": "magnetic ordering temperature, exchange couplings and magnons", "method": {"name": "r²SCAN linear response, with a classical Monte Carlo", "program": "The DFT code and UppASD 6.0.2"}, "notes": ["These values belong to the calculated collinear order, which may well not be the real one, and another order would have others.", "The spins are turned slightly, with all the electrons free to relax, and the energy is mapped on E = −Σ J e·e over pairs of unit vectors, so a positive J favours parallel spins.", "The Curie–Weiss temperature is much rougher than an ordering temperature, and can have the wrong sign where couplings compete.", "A coupling's neighbours are the number of such pairs that an atom of its first site has, on average.", "An element's sites are numbered as they come in the structure.", "The remaining notes are on the crystal's structure and ground state.", "Without a U, r²SCAN can turn an insulating oxide or halide with moments into a metal.", "r²SCAN can give a metal moments that are too large, or that the real one lacks, and can choose the wrong order."], "caution": "Some of these results are doubtful; see the notes after them.", "structure": {"cell": {"a": 28.708, "b": 5.509, "c": 5.509}, "sites": [["Sr", "8d", 0.2961, 0, 0], ["Sr", "8d", 0.4303, 0, 0], ["Ru", "4a", 0, 0, 0], ["Ru", "8d", 0.1401, 0, 0], ["O", "8d", 0.0686, 0, 0], ["O", "8d", 0.2104, 0, 0], ["O", "8f", 0, 0.2031, 0.2969], ["O", "16g", 0.1389, 0.2145, 0.7146]], "relaxed_in": "r²SCAN", "starting_structure": "a measured one from the Crystallography Open Database"}, "values": {"curie_temperature_K": 416, "mean_field_temperature_K": 735, "curie_weiss_temperature_K": 728, "model_keeps_the_order": true, "magnon_bandwidth_meV": 454, "spin_wave_stiffness_meV_Å2": 208, "exchange_stiffness_pJ_per_m": 2.3, "mean_spins_with_what_they_induce_μB": {"Ru1": 2.16, "Ru2": 1.92}, "chief_couplings": [{"pair": "Ru1–Ru1", "distance_Å": 3.9, "neighbours": 4, "J_meV": 23.4}, {"pair": "Ru1–Ru1", "distance_Å": 5.51, "neighbours": 4, "J_meV": 3.4}, {"pair": "Ru2–Ru2", "distance_Å": 3.9, "neighbours": 4, "J_meV": 44.8}, {"pair": "Ru2–Ru2", "distance_Å": 6.88, "neighbours": 4, "J_meV": 0.23}, {"pair": "Ru2–Ru2", "distance_Å": 7.79, "neighbours": 4, "J_meV": -4.3}, {"pair": "Ru1–Ru2", "distance_Å": 4.02, "neighbours": 2, "J_meV": 45.9}, {"pair": "Ru1–Ru2", "distance_Å": 5.6, "neighbours": 8, "J_meV": -3.8}]}, "measured": ["The measured magnetic order is ferromagnetic, at low temperature (quoted by Perry et al., arXiv:cond-mat/0409074, 2004).", "The measured Curie temperature is 105 K, by magnetisation measurements (quoted by Xing et al., Scientific Reports, 2018).", "A real order can be non-collinear, or repeat over a longer distance than any of the few arrangements that are calculated.", "Measured on Sr4Ru3O10 (Pbam): Curie-Weiss temperature 105 K (in the basal plane, Pauli susceptibility subtracted, field 0.1 T, magnetic susceptibility)."], "ground_state": {"method": "r²SCAN", "program": "dft", "energy_above_hull_meV_per_atom": 0, "magnetic_order": "ferromagnetic", "kind_of_order_is_decided_in_this_method": false}, "notes_on_the_results": {"notes": ["An oxide or a halide without a gap is often a false metal, whose couplings can be far from the real crystal's.", "In this calculation it is a metal. The moments on O1 (0.21 μB), O3 (0.18 μB) and O4 (0.20 μB) count as induced, and not as spins. Induced moments are by Hirshfeld's partitioning.", "All of one atom's couplings add up to: Ru1 +178, Ru2 +195 meV. The model fades them out between 12 and 24 Å, and each sum is of the faded ones, though the chief couplings are given whole.", "In the model this order is stable against every small turn, so no spiral, canting or other order lies lower.", "In one direction its order has next to no stiffness, since its layers or chains are hardly coupled or since couplings cancel, and a lone layer or chain of such spins never quite orders. So the Monte Carlo's figure is only an estimate: the temperature at which the order spreads across the finite sample that was simulated, or across one of its layers. Whether and where the real crystal orders would depend on its anisotropy and on quantum fluctuations, which are left out.", "The magnons are from linear spin-wave theory without anisotropy. Their stiffness is the geometric mean of three principal values that run from 50 to 430 meV Å². The higher magnons would be broadened by the electrons' spin flips.", "The response is on a k-mesh of 243 points, with a smearing of 0.1 eV.", "A metal's distant couplings converge slowly. In our test on 142 metals of up to 16 atoms, by the force theorem, a k-mesh 1.5 times as fine, with the couplings faded out by 36 Å, changed the mean-field temperature by a median 1%. It changed those stiffnesses and magnon speeds that we would give as values by a median 3%, and one in ten by over 14%, and it reversed the order's stability against small turns in 9 of the metals.", "The remaining notes are on the crystal's structure and ground state.", "The magnetic order is undecided, since the lowest states are too close to rank with confidence.", "The ground state leaves out spin–orbit coupling, which is strong on Ru, and can change or remove the moments, and with them the order and any gap."]}, "run_times": {"this_property": ["r²SCAN single point (34 atoms, 40 k-points, spin-polarised, light settings): 12 s on 16 vCPUs (AMD EPYC).", "r²SCAN single point with exchange couplings (34 atoms, 243 k-points, spin-polarised): 8.6 min on 16 vCPUs (Intel Xeon).", "UppASD, classical Heisenberg Monte Carlo temperature scan with the model's ground state and spin waves (6 spins and 2,376 couplings per cell, supercells of some thousands of spins): 12 min on 2 vCPUs (AMD EPYC).", "Together these used 2.7 vCPU-hours."]}}